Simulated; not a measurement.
{"formula": "Ba3BiN", "space_group": "P6_3/mmc", "property": "Seebeck coefficient against doping and temperature", "of": {"carriers": "holes"}, "method": {"name": "Boltzmann equation at a constant relaxation time, on r²SCAN's bands with spin–orbit coupling and without rVV10", "program": "The DFT code and BoltzTraP2 26.3.1", "known_error": "In our tests on 18 doped crystals with gaps under 1 eV in r²SCAN, it missed 76 measured coefficients by 24 μV/K in the median, and nine in ten by under 100."}, "notes": ["BoltzTraP2 interpolated the bands from 48 k-points that symmetry leaves distinct, and misses further points near the edges by about 2 meV.", "Each mass is that of one parabolic band with as many holes and the same conductivity or Seebeck coefficient. Those are of the holes alone, and count the undoped crystal's own among them.", "The values without an axis are for grains of all orientations side by side.", "While one sign of carrier conducts, the coefficient depends on how the relaxation time changes with energy, and not on its length. The second set of values has scattering in proportion to the density of states, which in doped crystals missed measurements by more, nearly always falling short, and sometimes had the wrong sign.", "The highest power factor is sought among the dopings of 10¹⁷ to 10²¹ per cm³ that give the coefficient the carriers' own sign, and leave the Fermi level within 0.5 eV of the gap.", "Doping only moves the Fermi level in the static crystal's bands, which is crude at 10²¹ per cm³. Phonon drag and polarons are left out, and whether the crystal can be so doped or so heated isn't calculated.", "The remaining notes are on the crystal's structure and ground state.", "Without spin–orbit coupling, the gap in r²SCAN+rVV10 of a compound of Pb, Bi or Po can be far wider than the real one, as it is in PbTe and Bi₂Te₃.", "With spin–orbit coupling a gap in r²SCAN+rVV10 is usually too narrow, so it needn't be nearer the real one than the gap without."], "caution": "Some of these results are doubtful; see the notes after them.", "values": {"net_doping_per_cm3": [1e+18, 1e+19, 1e+20, 1e+21], "seebeck_coefficient_microvolt_per_K": {"300 K": [369, 187, 63, 27], "600 K": [476, 283, 125, 57], "900 K": [388, 354, 183, 83]}, "seebeck_coefficient_with_scattering_by_density_of_states_microvolt_per_K": {"300 K": [285, 121, 17, -20], "600 K": [393, 204, 48, -32], "900 K": [394, 263, 88, -28]}, "seebeck_coefficient_by_axis_microvolt_per_K": {"a": {"300 K": [376, 191, 65, 27], "600 K": [480, 287, 129, 54], "900 K": [383, 358, 186, 80]}, "c": {"300 K": [350, 176, 56, 30], "600 K": [461, 270, 112, 69], "900 K": [403, 339, 170, 95]}}, "conductivity_over_relaxation_time_1e18_per_ohm_m_s": {"300 K": [0.098, 0.94, 7.2, 32], "600 K": [0.081, 0.79, 6.4, 30], "900 K": [0.087, 0.62, 5.2, 27]}, "conductivity_over_relaxation_time_by_axis_1e18_per_ohm_m_s": {"a": {"300 K": [0.11, 1.1, 8.4, 41], "600 K": [0.092, 0.9, 7.5, 37], "900 K": [0.1, 0.72, 6.2, 33]}, "c": {"300 K": [0.079, 0.7, 4.8, 15], "600 K": [0.058, 0.55, 4.1, 16], "900 K": [0.056, 0.41, 3.3, 15]}}, "undoped_seebeck_coefficient_microvolt_per_K": {"600 K": 156, "900 K": 84}, "undoped_seebeck_coefficient_with_scattering_by_density_of_states_microvolt_per_K": {"600 K": 437, "900 K": 306}, "undoped_seebeck_coefficient_by_axis_microvolt_per_K": {"a": {"600 K": 108, "900 K": 68}, "c": {"600 K": 349, "900 K": 147}}, "undoped_conductivity_over_relaxation_time_1e18_per_ohm_m_s": {"600 K": 0.0024, "900 K": 0.056}, "undoped_conductivity_over_relaxation_time_by_axis_1e18_per_ohm_m_s": {"a": {"600 K": 0.0029, "900 K": 0.067}, "c": {"600 K": 0.0014, "900 K": 0.033}}, "undoped_carriers_of_each_sign_per_cm3": {"600 K": 1.8e+16, "900 K": 5.4e+17}, "fermi_level_below_the_valence_band_top_eV": {"300 K": [-0.04, 0.03, 0.17, 0.44], "600 K": [-0.15, -0.02, 0.14, 0.42], "900 K": [-0.28, -0.11, 0.1, 0.38]}, "conductivity_mass_in_electron_masses": {"300 K": [0.29, 0.3, 0.39, 0.88], "600 K": [0.35, 0.36, 0.44, 0.94], "900 K": [0.45, 0.46, 0.54, 1.1]}, "seebeck_mass_in_electron_masses": {"300 K": [0.38, 0.4, 0.46, 0.91], "600 K": [0.44, 0.45, 0.51, 0.96], "900 K": [0.52, 0.53, 0.59, 0.96]}, "highest_power_factor_over_relaxation_time_1e10_W_per_m_K2_s": {"300 K": 3.6, "600 K": 10, "900 K": 20}, "doping_at_that_power_factor_per_cm3": {"300 K": 2e+19, "600 K": 1e+20, "900 K": 4e+20}, "seebeck_coefficient_at_that_power_factor_microvolt_per_K": {"300 K": 136, "600 K": 125, "900 K": 114}, "gap_of_these_bands_eV": 0.76}, "structure": {"cell": {"a": 7.616, "c": 6.668}, "sites": [["Ba", "6h", 0.8413, 0.6826, 0.25], ["Bi", "2c", "1/3", "2/3", 0.25], ["N", "2a", 0, 0, 0]], "relaxed_in": "r²SCAN+rVV10", "starting_structure": "a calculated one from the Materials Project"}, "ground_state": {"method": "r²SCAN+rVV10", "program": "dft", "energy_above_hull_meV_per_atom": 0, "magnetic_order": "none"}, "notes_on_the_results": {"notes": ["The undoped crystal's own electrons and holes change the coefficient by 10 μV/K or more up to 10¹⁸ per cm³ at 900 K, and the second set's often at heavier doping and lower temperature too. Those values hang on the gap, and on giving electrons and holes the same relaxation time. r²SCAN usually makes a gap too narrow. HSE06 gives these bands a gap of 0.99 eV.", "The bands have a gap of 0.76 eV, against a gap of 1.09 eV without spin–orbit coupling.", "Within 0.3 eV of their top, the valence bands have maxima at Γ (one valley) and at Γ (one valley, 0.02 eV lower).", "The undoped values hang on the gap, and the coefficient above all on the assumption that electrons and holes have the same relaxation time. At 600 K they hold only for a perfect crystal, since a real one's defects can outnumber so few carriers. At 300 K the gap is too wide for the sums to give them.", "The remaining notes are on the crystal's structure and ground state.", "Learned potentials relaxed some other structures of this formula and put them higher, and DFT didn't calculate them, so one may still be lower."]}, "run_times": {"this_property": ["r²SCAN single point, 2 runs (10 atoms): 8 s (36 k-points) and 10 s (150 k-points) on 4 vCPUs (AMD EPYC).", "r²SCAN single point with band energies, 2 runs (10 atoms, 36 k-points): 7 s (bands at 3 k-points) and 13 s (bands at 28 k-points) on 4 vCPUs (AMD EPYC).", "r²SCAN+SOC single point with band energies, 3 runs (10 atoms, 36 k-points): from 12 s (bands at 9 k-points) to 17 s (bands at 20 k-points) on 16 vCPUs (AMD EPYC), summing to 43 s.", "r²SCAN+SOC single point with band energies (10 atoms, 36 k-points, bands at 3 k-points): 20 s on 4 vCPUs (AMD EPYC).", "BoltzTraP2, band interpolation and Boltzmann transport (10 atoms, 13 bands, 48 irreducible k-points): 8 s on 4 vCPUs (Intel Xeon).", "BoltzTraP2, band interpolation and search for valleys (10 atoms, 13 bands, 48 irreducible k-points): 5 s on 4 vCPUs (Intel Xeon).", "Together these used 16 vCPU-minutes."]}}